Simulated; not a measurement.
{"series": "Competing phases: rutile TiO₂ with n times 3 Ga for Ti and 1 interstitial Ga, in the lowest arrangement found, stress-free", "what_changes": "the share", "about": "These values are gathered from the members' own records, and the series may have further members that aren't given here. A pair of members is compared in the methods that have both. The methods disagree on it if two put it in opposite orders, each by more than any stated margin, and it's otherwise too close to tell if one is within that margin. Signs are counted likewise. A percentage is null where the mean size is within the margin. Agreement between methods doesn't show that they're right.", "quantities": [{"quantity": "the anatase phase's energy over the rutile one's, in meV per formula unit", "methods_and_checks": [{"for": ["n = 0"], "about": "DFT in VASP at 0 K, in small ordered cells, from structures that the learned potential PET-MAD proposed. Each functional has its own relaxations, but for HSE06, which is on the r²SCAN+rVV10 structures. Of the checks against measurements that bear on such cells, r²SCAN+rVV10 passed none and missed 1, as the members' records say. Every method here puts undoped anatase, brookite and α-PbO₂-type TiO₂ below rutile, though all three are measured to lie above it."}, {"for": ["n = 1 in 16 formula units, Ti₁₃Ga₄O₃₂", "n = 1 in 12 formula units, Ti₉Ga₄O₂₄"], "about": "DFT in VASP at 0 K, in small ordered cells, from structures that the learned potential PET-MAD proposed. Each functional has its own relaxations, but for HSE06, which is on the r²SCAN+rVV10 structures. Of the checks against measurements that bear on such cells, r²SCAN+rVV10 passed none and missed 1, as the members' records say. A doped cell is one arrangement in one shape of cell, either of which can decide the sign of a change. Every method here puts undoped anatase, brookite and α-PbO₂-type TiO₂ below rutile, though all three are measured to lie above it."}], "members": [{"member": "n = 0", "r²SCAN+rVV10": -4.3, "PBEsol": -62.8, "LDA": -34.6, "HSE06": -91.3}, {"member": "n = 1 in 16 formula units, Ti₁₃Ga₄O₃₂", "note": "As the cell repeats, its added Ga atoms form endless rows of sites under 4.7 Å apart. ", "r²SCAN+rVV10": 48.1, "PBEsol": -2.6, "LDA": 20.1, "HSE06": -30.0}, {"member": "n = 1 in 12 formula units, Ti₉Ga₄O₂₄", "note": "As the cell repeats, its added Ga atoms form endless sheets of sites under 4.7 Å apart. ", "r²SCAN+rVV10": 12.1, "PBEsol": -37.7, "LDA": -12.2, "HSE06": -69.0}], "agreement": {"margin": 1.5, "all methods": {"on_each_member's_sign": {"agree": 1, "disagree": 2}, "on_each_pair's_order": {"agree": 3, "disagree": 0}}, "PBEsol against r²SCAN+rVV10": {"on_each_member's_sign": {"agree": 1, "disagree": 2}, "on_each_pair's_order": {"agree": 3, "disagree": 0}, "mean_difference": -53.0, "mean_absolute_difference_as_percent_of_the_mean_size": 246.5, "mean_absolute_difference_in_changes_between_members_as_percent_of_their_mean_size": 16.6}, "LDA against r²SCAN+rVV10": {"on_each_member's_sign": {"agree": 2, "disagree": 1}, "on_each_pair's_order": {"agree": 3, "disagree": 0}, "mean_difference": -27.5, "mean_absolute_difference_as_percent_of_the_mean_size": 128.1, "mean_absolute_difference_in_changes_between_members_as_percent_of_their_mean_size": 11.5}, "HSE06 against r²SCAN+rVV10": {"on_each_member's_sign": {"agree": 1, "disagree": 2}, "on_each_pair's_order": {"agree": 3, "disagree": 0}, "mean_difference": -82.1, "mean_absolute_difference_as_percent_of_the_mean_size": 381.7, "mean_absolute_difference_in_changes_between_members_as_percent_of_their_mean_size": 17.0}}}]}